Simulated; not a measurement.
{"formula": "CaIr2Ge2", "space_group": "I4/mmm", "property": "surface energy and work function", "of": {"face": "(0 0 1)", "termination": "half a plane of Ca, with Ge at 1.29 Å beneath it as cut"}, "method": {"name": "r²SCAN on a slab", "program": "dft", "known_error": "In our r²SCAN tests, work functions were 0.2 eV too low on average and up to 0.7 (37 faces of 16 crystals), and five elements' mean surface energies within 21% of measurement; compounds' are untested."}, "notes": ["The surface stress is rough: in our test on one face of a metal, it went from 0.8 to 1.9 N/m with the mesh and the thickness.", "The cut leaves half of one plane on each side, and a face that ends in a whole plane can have very different values.", "The cut breaks 23.1 Ca–Ge (3.21 Å), 23.1 Ca–Ir (3.32 Å) and 5.8 Ge–Ge (2.59 Å) bonds per nm², for the two new faces together.", "The slab is bare and stoichiometric. A learned potential (PET-OMat) chose its cut and starting positions, from which r²SCAN relaxed it. A reconstruction may have been missed, and no other thickness was tried.", "The values leave out spin–orbit coupling."], "values": {"surface_energy_J_per_m2": 1.03, "work_function_eV": 2.27, "tensile_surface_stress_averaged_over_directions_N_per_m": 0.8, "outer_atoms_move_out_from_slab_middle_A": {"Ca": -0.39}}, "structure": {"cell": {"a": 4.16, "c": 10.355}, "sites": [["Ca", "2a", 0, 0, 0], ["Ir", "4d", 0, 0.5, 0.25], ["Ge", "4e", 0, 0, 0.375]], "relaxed_in": "r²SCAN", "starting_structure": "a calculated one from the Materials Project", "slab": {"atoms": 30, "thickness_A": 15.5, "surface_cell": {"a": 5.88, "b": 5.88, "gamma": 90.0}}}, "ground_state": {"method": "r²SCAN", "program": "dft", "energy_above_hull_meV_per_atom": 0, "magnetic_order": "none"}, "notes_on_the_results": {"notes": ["Another cut of this face gives 1.04 J/m², as the mean of its two sides."]}, "run_times": {"this_property": ["The learned potential PET-OMat, first guess at the structure, which DFT may not use (5 atoms): 8 s on 4 vCPUs (Intel Xeon).", "The learned potential PET-OMat, screening and relaxations of candidate slabs, 3 runs (at most 112 atoms): from 35 s (1 face) to 2.2 min (13 faces) on 16 vCPUs (AMD EPYC), summing to 3.4 min.", "r²SCAN relaxation in a fixed cell (15 atoms, 81 k-points, cell with vacuum, 5 steps): 43 s on 4 vCPUs (Intel Xeon Platinum 8488C).", "r²SCAN relaxation in a fixed cell, 4 runs (cell with vacuum, 5 steps): from 28 s (30 atoms, 49 k-points) to 87 s (40 atoms, 35 k-points) on 16 vCPUs (AMD EPYC), summing to 3.6 min.", "r²SCAN single point, 5 runs: from 27 s (5 atoms, 13×13×13 k-mesh) to 60 s (10 atoms, 1,300 k-points) on 4 vCPUs, summing to 3.9 min.", "r²SCAN single point (30 atoms, 100 k-points, cell with vacuum): 4 s on one H100 GPU.", "r²SCAN single point, 4 runs: from 34 s (20 atoms, 169 k-points, cell with vacuum) to 2.1 min (30 atoms, 91 k-points, cell with vacuum) on 16 vCPUs (AMD EPYC), summing to 5.1 min.", "Together these used 3.6 vCPU-hours and 4 s of an H100.", "These runs were for 5 cuts of its faces together."]}}